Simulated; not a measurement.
{"film": "amorphous SiOCN with 11% H", "guest": "K", "method": "Plane-wave PAW DFT in our DFT code, at Γ, in fixed periodic cells with one added atom of the guest. Many starts were proposed by a learned potential, and r²SCAN found every structure here, with a cutoff of 330 eV, coarse grids and a held total spin. Energies are single points at those structures, with a free spin and the program's search for lower electronic states, in r²SCAN, r²SCAN+rVV10 and PBEsol at 570 eV, and in HSE06 and DD-PBE0 at 510 eV. (The cutoffs are smooth, and the program's warnings quote their upper ends, 10% higher.) Another method may prefer another site, spin or path than r²SCAN's. DD-PBE0 is PBE0 with 1/ε∞ of exact exchange, here 0.36. A full shell with a wide gap was tested for a magnetic state only in r²SCAN. There is no spin–orbit coupling, and no thermal or zero-point term. A cell's highest filled and lowest empty Kohn–Sham levels are given where they lie at the guest, shifted for its images, which can put them outside the gap.", "cells": "The film is modelled by 5 periodic cells, with no surface, which were chosen from 12 for a low energy and a wide gap. Each was built from chosen groups, with no dangling bond, by Wooten, Winer and Weaire's bond switching on our own rough springs, at a chosen 2.25 g/cm³, so its chemistry is assumed, and a deposited film has more defects. The learned potential PET-MAD-S 1.6 then relaxed each, with or without a brief anneal, and kept whichever of 40 or more local disturbances lowered it, and r²SCAN+rVV10 relaxed it to zero stress. This record uses 3 of them.", "check_against_measurements": "We found no measured energy of solution or charge level to check these against. Ten ions' bonds in silica, two silicate glasses and As₂Se₃ were a mean of 3.7% from those in X-ray absorption, and mostly too long, which missed our mark of 3%. The measured ions have compensating charges nearby, which these lack, and six are in a glass of another composition.", "known_errors": "Cells scatter by a median 0.14 eV, and in 10 trials another seed's first search moved the stablest energy by a mean of 0.15 eV (each about 6% of a typical one), and at worst by 0.65 eV. In cells four times as large, 9 energies at charge +1 moved by a mean of 0.02 eV (about 1%), 16 at +2 by 0.10 eV (2%), and 10 at higher charges by 0.25 eV (5%), and at worst by 0.53 eV. About a tenth of charged sites have a potential that is centred away from the guest, and can be further off. VASP's r²SCAN, at the same structures, differed from 21 energies of solution by a mean of 0.04 eV (1.5%). A search twice as hard found a site over 0.1 eV lower for 16 of 81 charges, and ended that much higher for 3. Real films have rarer and deeper sites, and other defects, than a few small cells do, and their density may differ.", "film_alone": {"atoms_in_a_cell": {"Si": 40, "O": 40, "N": 18, "C": 10, "H": 14}, "density_g_per_cm3": 2.35, "r²SCAN_permittivity_at_Γ_as_a_median_of_three_cells": {"static": 4.79, "optical": 2.75}, "gap_at_Γ_eV": {"r²SCAN": 4.75, "r²SCAN+rVV10": 4.66, "PBEsol": 4.15, "HSE06": 5.63, "DD-PBE0": 7.36}}, "definitions": "An energy of solution is that of moving one atom from its own crystal (bcc K, relaxed in each semilocal method on a dense mesh), or from the vacuum, to the lowest site found in a cell. Any electrons go to or from the middle of that method's gap. A real contact sets another Fermi level, and each eV higher adds the charge × 1 eV, so a negative energy needn't mean that the metal dissolves. A charge is the whole cell's, and needn't be the guest's oxidation state. Its images are corrected by Kumagai and Oba's scheme. Charges from 0 to +1 were tried. A learned potential relaxed over 100 starts in a cell, in its voids and its bonds, and at each charge r²SCAN relaxed the lowest few and some others. The guest replaces no atom, so a slow reaction with the film could end lower. A charge has values only if r²SCAN leaves no loose electron, hole or spin in the film in at least half of the cells, though the film's own bonds may take up or give a pair of electrons. A level under 0 or over the gap lies in a band. Two of the film's atoms count as bonded up to 0.33 Å over their covalent radii's sum, unless both are Si, Ge, B or P and they share two or more N, O or C neighbours. A bond is listed as broken or made only if their distance also changes by over 0.5 Å, and a metal's contacts with metals, Si or Ge aren't listed.", "stablest_charge_at_mid-gap": {"r²SCAN": "+1", "r²SCAN+rVV10": "+1", "PBEsol": "+1", "HSE06": "+1", "DD-PBE0": "+1"}, "its_mean_energy_of_solution_eV": {"from_its_crystal": {"r²SCAN": -1.74, "r²SCAN+rVV10": -1.95, "PBEsol": -1.61}, "from_the_free_atom": {"r²SCAN": -2.58, "r²SCAN+rVV10": -2.87, "PBEsol": -2.54, "HSE06": -2.55, "DD-PBE0": -2.69}}, "references'_moments_μB": {"the_free_atom": 1.0}, "methods_agree_on": {"the_sign_from_its_crystal": true, "the_sign_from_the_free_atom": true}, "by_charge": {"+1": {"mean_from_its_crystal_eV": {"r²SCAN": -1.74, "r²SCAN+rVV10": -1.95, "PBEsol": -1.61}, "mean_from_the_free_atom_eV": {"r²SCAN": -2.58, "r²SCAN+rVV10": -2.87, "PBEsol": -2.54, "HSE06": -2.55, "DD-PBE0": -2.69}, "r²SCAN_lowest_sites": {"cell 1": {"from_its_crystal_eV": -1.77, "charge_correction_in_that_eV": 0.37, "film's_bonds_changed": "none", "neighbours_Å": "O 2.55, O 2.84, N 2.93, N 2.93, O 2.94, O 2.97, O 3.15, O 3.25", "guest's_Bader_charge_e": 0.89, "cell's_moment_μB": 0, "atoms_within_3.6_Å_of_the_guest_xyz": "O 0.14 2.28 1.13; O 1.13 -2.01 1.65; N -0.35 -2.89 -0.36; N -0.76 -0.95 -2.66; O 2.50 1.22 0.96; O -0.63 -0.54 2.85; H -1.09 -2.76 0.33; O -3.00 -0.97 0.00; O 1.91 -1.13 -2.37; Si 1.64 2.38 1.72; Si 1.19 -3.12 0.44; O -1.66 2.95 -0.43; Si -0.84 -2.65 -2.00"}, "cell 2": {"from_its_crystal_eV": -1.84, "charge_correction_in_that_eV": 0.4, "film's_bonds_changed": "none", "neighbours_Å": "O 2.73, O 2.75, N 2.92, O 2.96, O 3.04, O 3.24, O 3.27", "guest's_Bader_charge_e": 0.91, "cell's_moment_μB": 0, "atoms_within_3.6_Å_of_the_guest_xyz": "O 2.61 -0.76 0.25; O 0.33 2.71 -0.34; N -0.88 -2.52 -1.20; O -2.10 2.06 -0.37; O -0.81 -0.37 -2.91; O 1.61 -1.93 -2.05; O -2.98 0.28 1.31; Si -1.05 2.90 -1.28; Si 0.78 -3.08 -1.22"}, "cell 3": {"from_its_crystal_eV": -1.6, "charge_correction_in_that_eV": 0.44, "film's_bonds_changed": "none", "neighbours_Å": "O 2.77, O 2.77, O 3.08, O 3.27", "guest's_Bader_charge_e": 0.93, "cell's_moment_μB": 0, "atoms_within_3.6_Å_of_the_guest_xyz": "O -0.68 0.28 -2.67; O 2.33 -1.42 -0.43; O 2.86 0.68 0.92; O 1.29 -2.49 1.68; Si 3.41 -0.19 -0.39; O -0.55 2.86 -1.88; O -0.03 -2.12 -2.88"}}}}, "charges_with_no_value": {"0": "In r²SCAN an electron lies in the film, away from the guest, in most or all of the cells."}, "run_times": ["the guest's starting places, by geometry alone, 3 runs: 14 to 18 s each on 4 vCPUs (AMD EPYC).", "relaxations with a learned potential, and not DFT, 12 runs (123 atoms): 3 to 37 s each on one shared H100.", "relaxations at each charge, in r²SCAN at the searches' cutoff, in our DFT code, 3 runs (123 atoms): 681 to 768 s each on 8 vCPUs (AMD EPYC).", "single points in r²SCAN, then r²SCAN+rVV10, then PBEsol, with the search for lower states, in our DFT code, 6 runs (122 to 123 atoms): 45 to 139 s each on 8 vCPUs (AMD EPYC).", "single points in HSE06, then DD-PBE0, with the search for lower states, in our DFT code, 6 runs (122 to 123 atoms): 14 to 19 s each on one H200.", "relaxations of the film with the guest taken out, in r²SCAN at the searches' cutoff, in our DFT code, 3 runs (122 atoms): 31 to 45 s each on 4 vCPUs (AMD EPYC).", "the free atom in r²SCAN, in our DFT code (1 atoms): 40 s on 8 vCPUs (AMD EPYC).", "the free atom in r²SCAN+rVV10, in our DFT code (1 atoms): 37 s on 8 vCPUs (AMD EPYC).", "the free atom in PBEsol, in our DFT code (1 atoms): 19 s on 8 vCPUs (AMD EPYC).", "the free atom in HSE06, in our DFT code (1 atoms): 25 s on 8 vCPUs (AMD EPYC).", "the free atom in DD-PBE0, in our DFT code (1 atoms): 47 s on 8 vCPUs (AMD EPYC).", "the guest's own crystal, relaxed in r²SCAN, in our DFT code (1 atoms): 12 s on 8 vCPUs (AMD EPYC).", "the guest's own crystal, relaxed in r²SCAN+rVV10, in our DFT code (1 atoms): 15 s on 8 vCPUs (AMD EPYC).", "the guest's own crystal, relaxed in PBEsol, in our DFT code (1 atoms): 11 s on 8 vCPUs (AMD EPYC)."]}